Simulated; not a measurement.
{"formula": "CaRh2Sn2", "space_group": "P4/nmm", "property": "band gap", "method": {"name": "HSE06, without phonons or spin–orbit coupling", "program": "dft", "known_error": "In our tests HSE06 closed several narrow gaps, of up to 0.3 eV, and an optical one of 0.75 eV. A zero can also be false where the real crystal has a lower symmetry."}, "values": {"band_gap_eV": 0.0, "band_gap_with_spin_orbit_eV": null}, "structure": {"origin_choice": 2, "cell": {"a": 4.451, "c": 10.752}, "sites": [["Ca", "2c", 0.25, 0.25, 0.2426], ["Rh", "2a", 0.75, 0.25, 0], ["Rh", "2c", 0.25, 0.25, 0.6324], ["Sn", "2b", 0.75, 0.25, 0.5], ["Sn", "2c", 0.25, 0.25, 0.8729]], "relaxed_in": "r²SCAN", "starting_structure": "a calculated one from the Alexandria database"}, "ground_state": {"method": "r²SCAN", "program": "dft", "energy_above_hull_meV_per_atom": 0, "band_gap_eV": 0.0, "band_gap_with_spin_orbit_eV": 0.0, "magnetic_order": "none"}, "notes_on_the_results": {"notes": ["HSE06 with spin–orbit coupling wasn't run, since so plain a metal would have no gap with it either."]}, "run_times": {"this_property": ["HSE06 single point with band energies (10 atoms, 72 k-points, bands at 6 k-points): 30 s on 16 vCPUs (AMD EPYC)."]}}